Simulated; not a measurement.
{"formula": "Sr3Zn2Si3", "space_group": "Cmcm", "property": "Bader charges", "method": {"name": "r²SCAN, with Bader's analysis of the density", "program": "our DFT code", "known_error": "In our tests on over 100 crystals, our DFT code's and VASP's mean charges of an element differed by 0.01 e in the median, and by about 0.3 e at most, in perchlorates, where our DFT code's match a calculation with all the electrons."}, "notes": ["Sites are numbered by element in the order of the structure's list, and are given only where an element's atoms differ by 0.05 e or more.", "A Bader charge is not an oxidation state: in a salt it's usually smaller, and in an alloy it also counts how the atoms share the space.", "Our own script averages the atoms' charges, and gives any maximum of the density on a bond between two like atoms of a non-metal or metalloid to those atoms.", "Electrons between the atoms, as in an electride, count as an atom's unless the density has a maximum there."], "structure": {"cell": {"a": 4.329, "b": 11.585, "c": 15.861}, "sites": [["Sr", "4c", 0, 0.0449, 0.25], ["Sr", "8f", 0, 0.3451, 0.0972], ["Zn", "8f", 0, 0.3681, 0.617], ["Si", "4c", 0, 0.7552, 0.25], ["Si", "8f", 0, 0.0702, 0.0543]], "relaxed_in": "r²SCAN", "starting_structure": "a calculated one from the Alexandria database"}, "values": {"mean_charges_e": {"Sr": 1.35, "Zn": -0.31, "Si": -1.14}, "charges_of_unlike_sites_e": {"Sr1": 1.3, "Sr2": 1.37, "Si1": -1.45, "Si2": -0.99}, "mean_basin_volumes_Å3": {"Sr": 20.4, "Zn": 21.7, "Si": 31.5}}, "ground_state": {"method": "r²SCAN", "program": "our DFT code", "energy_above_hull_meV_per_atom": 81, "magnetic_order": "none"}, "run_times": {"this_property": ["Our DFT code, r²SCAN single point with Bader charges (16 atoms, 288 k-points): 19 s on 16 vCPUs (AMD EPYC)."]}}